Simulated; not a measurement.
{"formula": "Sc4Ir3Zn", "space_group": "R-3m", "property": "surface energy and work function", "of": {"face": "(0 1 -1 2)", "terminations": ["2 Sc, with 2 Ir at 0.93 Å beneath it as cut", "IrZn, with 2 Sc at 0.93 Å beneath it as cut"]}, "method": {"name": "r²SCAN on a slab", "program": "dft", "known_error": "In our r²SCAN tests, work functions were 0.2 eV too low on average and up to 0.7 (37 faces of 16 crystals), and five elements' mean surface energies within 21% of measurement; compounds' are untested."}, "notes": ["The surface stress is rough: in our test on one face of a metal, it went from 0.8 to 1.9 N/m with the mesh and the thickness.", "The cut breaks 22.0 Sc–Ir (2.77 to 2.82 Å), 16.5 Sc–Sc (3.20 to 3.29 Å), 11.0 Sc–Zn (2.81 to 2.85 Å), 8.3 Ir–Ir (3.25 Å) and 8.3 Ir–Zn (3.22 Å) bonds per nm², for the two new faces together.", "The slab's two sides differ, so its energy and stress are their means, and any pair of numbers is in the order of the terminations.", "The slab is bare and stoichiometric. A learned potential (PET-OMat) chose its cut and starting positions, from which r²SCAN relaxed it, with its middle held. A reconstruction may have been missed, and no other thickness was tried.", "The values leave out spin–orbit coupling."], "caution": "The crystal's structure or ground state is in some doubt; see the notes after the results.", "structure": {"cell": {"a": 4.565, "c": 22.512}, "sites": [["Sc", "6c", 0, 0, 0.1231], ["Sc", "6c", 0, 0, 0.3735], ["Ir", "3a", 0, 0, 0], ["Ir", "6c", 0, 0, 0.2489], ["Zn", "3b", 0, 0, 0.5]], "relaxed_in": "r²SCAN", "starting_structure": "a guess, made by putting other elements into another crystal's structure, and relaxing or resizing it with learned potentials", "slab": {"atoms": 24, "thickness_A": 11.2, "surface_cell": {"a": 4.57, "b": 7.95, "gamma": 90.0}}}, "values": {"mean_surface_energy_J_per_m2": 1.91, "work_function_eV": [2.82, 4.0], "mean_tensile_surface_stress_averaged_over_directions_N_per_m": 2.0, "outer_atoms_move_out_from_slab_middle_A": [{"Sc": -0.06}, {"Ir": -0.35, "Zn": -0.26}]}, "ground_state": {"method": "r²SCAN", "program": "dft", "energy_above_hull_meV_per_atom": 0, "magnetic_order": "none"}, "notes_on_the_results": {"notes": ["Another cut of this face gives 1.85 J/m², as the mean of its two sides.", "Another cut of this face gives 1.91 J/m².", "The remaining notes are on the crystal's structure and ground state.", "Learned potentials relaxed some other structures of this formula and put them higher, and DFT didn't calculate them, so one may still be lower."]}, "run_times": {"this_property": ["The learned potential PET-OMat, first guess at the structure, which DFT may not use (8 atoms): 10 s on 4 vCPUs (AMD EPYC).", "The learned potential PET-OMat, screening and relaxations of candidate slabs, 3 runs (at most 112 atoms): from 41 s (1 face) to 3.8 min (15 faces) on 16 vCPUs, summing to 5.6 min.", "r²SCAN relaxation in a fixed cell, 7 runs (cell with vacuum): from 18 s (16 atoms, 64 k-points, 5 steps) to 6.1 min (48 atoms, 20 k-points, 7 steps) on 16 vCPUs (Intel Xeon), summing to 15 min.", "r²SCAN single point, 3 runs: from 78 s (16 atoms, 144 k-points, cell with vacuum) to 3.3 min (8 atoms, 1,428 k-points) on 4 vCPUs (Intel Xeon), summing to 6.3 min.", "r²SCAN single point, 10 runs: from 45 s (8 atoms, 1,512 k-points) to 6.2 min (48 atoms, 42 k-points, cell with vacuum) on 16 vCPUs (Intel Xeon), summing to 21 min.", "Together these used 12 vCPU-hours.", "These runs were for 7 cuts of its faces together."]}}